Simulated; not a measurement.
{"formula": "Sr3Cu2Al7", "space_group": "R-3m", "property": "optical response and colour of a metal", "method": {"name": "r²SCAN", "program": "dft", "known_error": "In our tests on 21 metals, its reflectance near 633 nm missed the measured one by 4 percentage points in the median, but by 19 to 28 in copper, TiN and AuAl₂, and in an earlier test by 38 in VN."}, "notes": ["The spectrum is that of independent particles, without local fields or spin–orbit coupling. The free electrons' damping isn't calculated, but taken as 0.1 eV. The transitions between bands are smeared by 0.1 eV, and their lifetimes, which would smooth peaks and dips, are left out.", "A reflectance is a flat surface's at normal incidence, and the colour is that of its mirror reflection in daylight. They and ε are means over polarisations. The film is free-standing and has that mean ε, and the sunlight is AM1.5G. The sphere is far smaller than the wavelength, and a value for a range is a mean over photon energy.", "The lowest plasmon is taken as the first energy at which ε₁ rises through zero with an ε₂ under 2, or under 5 if that zero is sharp. The strongest peak of energy loss can lie far higher. Over 8 eV ε₁ often grazes zero, so the plasmon can be many eV wide, and another zero could have counted. Its energy hasn't been tested against measurement."], "structure": {"cell": {"a": 5.721, "c": 26.325}, "sites": [["Sr", "3a", 0, 0, 0], ["Sr", "6c", 0, 0, 0.1432], ["Cu", "6c", 0, 0, 0.3352], ["Al", "3b", 0, 0, 0.5], ["Al", "18h", 0.1652, 0.8348, 0.2586]], "relaxed_in": "r²SCAN", "starting_structure": "a calculated one from the Alexandria database"}, "values": {"unscreened_plasma_energy_of_free_electrons_eV": 4.53, "least_unscreened_plasma_energy_over_polarisations_eV": 3.96, "polarisation_of_plasmon_and_onset": "across c", "lowest_plasmon_eV": 12.92, "interband_onset_eV": null, "reflectance_percent": {"450 nm": 57, "550 nm": 61, "633 nm": 62, "650 nm": 61}, "permittivity_at_633_nm": {"ε1": -6.9, "ε2": 21}, "interband_ε2": {"0.5 eV": 82, "0.75 eV": 45, "1 eV": 34, "1.25 eV": 29, "1.5 eV": 26, "2 eV": 21, "3 eV": 12, "5 eV": 4.9}, "plasmonic_quality_−ε1/ε2_at_633_nm": 0.32, "colour_CIELAB": {"L*": 82, "a*": -1, "b*": 3, "C*": 3}, "sunlight_absorbed_by_an_opaque_piece_percent": 35, "daylight_through_a_10_nm_film_percent": 23, "width_of_hyperbolic_range_eV": 0.0, "absorption_of_a_small_sphere_in_water_um2_per_um3": {"400 to 700 nm": 17, "700 to 1350 nm": 5.0}, "mean_interband_ε2_from_800_to_2500_nm": 39}, "ground_state": {"method": "r²SCAN", "program": "dft", "energy_above_hull_meV_per_atom": 26, "magnetic_order": "none"}, "notes_on_the_results": {"notes": ["The free electrons' plasma energy is 4.53 eV (4.8 across c and 4.0 along c). The plasmon is given for light polarised across c, where the crystal conducts best. With the transitions between bands, the lowest plasmon lies at 12.92 eV, where that polarisation's ε₁ rises through zero and ε₂, with the free electrons' part, is 0.34.", "For light polarised across c, the ε₂ of the transitions between bands is already over 1 at 0.3 eV, the lowest energy that is looked at, so no onset is given. A clear window, in which it stays under 1 just above the plasmon, is looked for only where the plasmon lies under 5 eV.", "The absorption of a small sphere of it in water has no strong, clear peak between 0.5 and 5 eV, but rises to 103 μm² per μm³ by 5 eV. The sphere's plasmon needs ε₁ near −3.5 and a small ε₂."]}, "run_times": {"this_property": ["r²SCAN single point with independent-particle optics (12 atoms, 256 k-points, 133 bands, k·p interpolation between the k-points): 1.8 min on 4 vCPUs (AMD EPYC)."]}}